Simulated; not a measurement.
{"formula": "C7H12ClNO3S", "space_group": "P-1", "property": "relaxed structure and formation energy", "method": {"name": "r²SCAN+rVV10", "program": "dft", "known_error": "On molecular and organic crystals with hydrogen in our tests, none with a Hubbard U, it put 14 formation energies 0.1 eV per atom below their measured enthalpies, and made volumes 5% too small, on average. Its competing phases and elements may have used any of our builds. Put on one zero, their energies agreed within 0.13 meV per atom in nine of ten, but about one magnetic run in fifty ended in another state."}, "notes": ["The hull is built from a list of measured and predicted phases of these elements, in the same method. Most of those were relaxed by a learned potential and then loosely by DFT, which in a few left the potential's cell as it was.", "The formation energy leaves out zero-point energy, which matters with so much hydrogen, and in our tests those of compounds rich in N–H bonds lay 0.06 to 0.19 eV per atom below their measured enthalpies.", "The cohesive energy is relative to free atoms, and not to free molecules.", "An organic compound can lie far above the hull and still keep, since its bonds change only over high barriers.", "The groups are judged by their atoms' distances, and leave out bonds to metals.", "A label such as C1 counts that element's sites, in the structure's order.", "The formation energy is relative to graphite, H₂ molecules, O₂ molecules, N₂ molecules, orthorhombic S₈ and Cl₂ molecules.", "Our list of phases has no other structure of this formula, so none was compared.", "In a crystal of molecules, the gap in r²SCAN+rVV10 was typically 35 to 45% narrower than by G₀W₀ in our tests."], "structure": {"cell": {"a": 6.934, "b": 7.362, "c": 10.868, "alpha": 106.81, "beta": 97.16, "gamma": 109.05}, "sites": [["C", "2i", 0.1794, 0.3658, 0.3821], ["C", "2i", 0.1781, 0.4054, 0.1542], ["C", "2i", 0.2184, 0.3907, 0.6215], ["C", "2i", 0.2229, 0.4874, 0.3016], ["C", "2i", 0.2393, 0.4755, 0.5163], ["C", "2i", 0.2763, 0.4635, 0.8515], ["C", "2i", 0.3138, 0.6921, 0.3794], ["H", "2i", 0.0524, 0.0853, 0.4004], ["H", "2i", 0.0114, 0.3128, 0.1096], ["H", "2i", 0.0671, 0.9057, 0.7443], ["H", "2i", 0.1133, 0.3747, 0.8466], ["H", "2i", 0.1682, 0.0787, 0.2716], ["H", "2i", 0.2222, 0.5317, 0.1169], ["H", "2i", 0.2638, 0.3068, 0.1207], ["H", "2i", 0.2556, 0.9857, 0.9496], ["H", "2i", 0.3413, 0.6024, 0.9389], ["H", "2i", 0.3671, 0.3672, 0.8496], ["H", "2i", 0.3607, 0.8187, 0.3434], ["H", "2i", 0.4053, 1.0185, 0.8564], ["O", "2i", 0.1463, 0.206, 0.6009], ["O", "2i", 0.2655, 1.0133, 0.8674], ["O", "2i", 0.2873, 0.5353, 0.7411], ["N", "2i", 0.0786, 0.1459, 0.3271], ["S", "2i", 0.3477, 0.7347, 0.5449], ["Cl", "2i", 0.2758, 0.9222, 0.1322]], "relaxed_in": "r²SCAN+rVV10", "before_relaxation": {"source": "a measured one from the Crystallography Open Database", "space_group": "P-1", "cell": {"a": 7.187, "b": 7.562, "c": 10.92, "alpha": 107.89, "beta": 97.6, "gamma": 106.28}, "sites": [["C", "2i", 0.1732, 0.3464, 0.3777], ["C", "2i", 0.1827, 0.385, 0.1515], ["C", "2i", 0.207, 0.3676, 0.616], ["C", "2i", 0.2192, 0.4639, 0.2994], ["C", "2i", 0.228, 0.4502, 0.5117], ["C", "2i", 0.2595, 0.4393, 0.8461], ["C", "2i", 0.3053, 0.6582, 0.3791], ["H", "2i", 0.044, 0.079, 0.379], ["H", "2i", 0.044, 0.309, 0.105], ["H", "2i", 0.046, 0.898, 0.741], ["H", "2i", 0.116, 0.361, 0.835], ["H", "2i", 0.158, 0.079, 0.273], ["H", "2i", 0.203, 0.483, 0.123], ["H", "2i", 0.25, 0.289, 0.118], ["H", "2i", 0.262, 0.946, 0.935], ["H", "2i", 0.31, 0.556, 0.921], ["H", "2i", 0.334, 0.354, 0.843], ["H", "2i", 0.351, 0.764, 0.345], ["H", "2i", 0.371, 0.99, 0.859], ["O", "2i", 0.1389, 0.1926, 0.5942], ["O", "2i", 0.2603, 0.9838, 0.8703], ["O", "2i", 0.2728, 0.5066, 0.7357], ["N", "2i", 0.0753, 0.1338, 0.3194], ["S", "2i", 0.3341, 0.6982, 0.5442], ["Cl", "2i", 0.293, 0.9062, 0.1433]]}}, "values": {"formation_energy_eV_per_atom": -0.418, "energy_above_hull_meV_per_atom": 161, "cohesive_energy_eV_per_atom": 4.41, "band_gap_eV": 3.43, "gap_is_direct": false, "least_direct_gap_eV": 3.5, "density_g_per_cm3": 1.54, "volume_Å3_per_atom": 9.74, "magnetic_order": "none", "covalent_groups_of_non_metals_per_formula_unit": {"C7H10NO2S": 1, "H2O": 1}, "dimensions_of_bonding": 0, "is_polar": false, "nearest_neighbours_Å": {"H–O": 0.98, "H–N": 1.03, "C–H": 1.08, "C–O": 1.22, "C–C": 1.38, "C–S": 1.71, "H–Cl": 2.0}, "neighbours": {"C1": "2 C at 1.38 and 1.41 Å and 1 N at 1.44 Å", "C2": "3 H at 1.09 Å and 1 C at 1.49 Å", "C3": "2 O at 1.22 and 1.33 Å and 1 C at 1.45 Å", "C4": "3 C (1 at 1.38, 1 at 1.41 and 1 at 1.49 Å)", "C5": "2 C at 1.38 and 1.45 Å (126° apart) and 1 S at 1.72 Å", "C6": "3 H at 1.09 Å and 1 O at 1.44 Å", "C7": "1 H at 1.08 Å, 1 C at 1.38 Å and 1 S at 1.71 Å (C–C–S 113°)", "H1": "1 N at 1.03 Å, facing 1 O at 2.03 Å (N–H···O 133°)", "H2, H4, H6, H7, H9, H10 and H11": "1 C at 1.08 to 1.09 Å", "H3": "1 N at 1.07 Å, facing 1 O at 1.59 Å (N–H···O 168°)", "H5": "1 N at 1.06 Å, facing 1 Cl at 2.00 Å (N–H···Cl 166°)", "H8 and H12": "1 O at 0.98 Å, facing 1 Cl at 2.09 to 2.16 Å (O–H···Cl 169 to 172°)", "O1": "1 C at 1.22 Å", "O2": "2 H at 0.98 Å (105° apart)", "O3": "2 C at 1.33 and 1.44 Å (116° apart)", "N": "3 H (1 at 1.03, 1 at 1.06 and 1 at 1.07 Å) and 1 C at 1.44 Å", "S": "2 C at 1.71 and 1.72 Å (92° apart)", "Cl": "1 H at 2.00 Å"}, "lowest_mixture_of_other_formulas": [{"formula": "H2O", "space_group": "R-3", "share_of_atoms": 0.36, "formation_energy_eV_per_atom": -1.067, "structure_is_from": "the Materials Project"}, {"formula": "C", "share_of_atoms": 0.26}, {"formula": "NH4Cl", "space_group": "P-43m", "share_of_atoms": 0.24, "formation_energy_eV_per_atom": -0.706, "structure_is_from": "the Materials Project"}, {"formula": "CH4", "space_group": "I-43m", "share_of_atoms": 0.1, "formation_energy_eV_per_atom": -0.258, "structure_is_from": "the Materials Project"}, {"formula": "S", "share_of_atoms": 0.04}], "energy_above_that_mixture_meV_per_atom": 161}, "measured": ["Measured at an unlisted temperature: a = 7.187 Å, b = 7.562 Å, c = 10.920 Å, α = 107.89°, β = 97.60° and γ = 106.28° (Acta Crystallographica E, 2006; COD 2207858). The relaxed volume is 7.5% smaller. In the measured cell, the relaxed fractional coordinates put every atom but H within 0.27 Å of its measured place, and every H within 0.41 Å. A measured place of H is often rough, above all where it was found with X-rays, which hardly see H and put it too near the atom that it is bonded to."], "notes_on_the_results": {"notes": ["DFT reaches this structure both by itself and after a learned potential has taken the relaxation's first steps. No distortion of lower symmetry was looked for, except any that an order of spins or orbitals brings, so the crystal may be unstable against one.", "Its volume ends 7% smaller than in the measured structure from which it began. The calculation leaves out thermal and zero-point expansion.", "The strongest bonds, judged by their lengths, form separate C₇H₁₀O₂NS and H₂O groups and single Cl atoms, and the shortest contact between those is H–O at 1.59 Å. Between atoms other than H it is O–N at 2.65 Å.", "No moments survive from a start with parallel spins.", "The band gap is indirect, from Γ to a point near k = (−0.56, 0.36, 0.5). The least direct gap lies at a point near k = (0.03, 0.44, −0.08). Here k is in the reciprocal axes of the conventional cell."]}, "run_times": {"relaxation_and_ground_state": ["The learned potential PET-MAD, first guess at the structure, which DFT may not use (50 atoms): 34 s on 4 vCPUs (AMD EPYC).", "r²SCAN+rVV10 single point, 2 runs (50 atoms, 24 k-points, spin-polarised): 16 to 17 s each on 16 vCPUs (AMD EPYC).", "r²SCAN+rVV10 relaxation, 5 runs (50 atoms): from 9 s (24 k-points, 2 steps) to 51 s (24 k-points, 15 steps) on 16 vCPUs (AMD EPYC), summing to 2.0 min.", "r²SCAN+rVV10 single point with band energies, 2 runs (50 atoms, 24 k-points): 17 s (bands at 62 k-points) and 21 s (bands at 91 k-points) on 16 vCPUs (AMD EPYC).", "Together these used 54 vCPU-minutes."]}}